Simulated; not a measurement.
{"formula": "Ba2ZnGeN", "space_group": "P2_1/m", "property": "relaxed structure and formation energy", "method": {"name": "r²SCAN+rVV10", "program": "dft"}, "notes": ["A learned potential took the relaxation's first steps, and DFT finished it. No distortion of lower symmetry was looked for, except any that an order of spins or orbitals brings, so the crystal may be unstable against one.", "The hull is built from a list of measured and predicted phases of these elements, in the same method. Most of those were relaxed by a learned potential and then loosely by DFT, which in a few left the potential's cell as it was.", "The states at the Fermi level are averaged over about 0.1 eV.", "A label such as Ba1 counts that element's sites, in the structure's order.", "The formation energy is relative to bcc Ba, hcp Zn, diamond Ge and N₂ molecules.", "Our list of phases has no other structure of this formula, so none was compared."], "caution": "Some of these results are doubtful; see the notes after them.", "structure": {"cell": {"a": 7.41, "b": 3.987, "c": 9.437, "beta": 108.91}, "sites": [["Ba", "2e", 0.1861, 0.25, 0.3772], ["Ba", "2e", 0.2025, 0.25, 0.9638], ["Zn", "2e", 0.5487, 0.25, 0.7555], ["Ge", "2e", 0.6694, 0.25, 0.3015], ["N", "2e", 0.8214, 0.25, 0.8303]], "relaxed_in": "r²SCAN+rVV10", "before_relaxation": {"source": "a calculated one from the Alexandria database", "space_group": "P2_1/m", "cell": {"a": 7.493, "b": 4.062, "c": 9.61, "beta": 109.06}, "sites": [["Ba", "2e", 0.19, 0.25, 0.3776], ["Ba", "2e", 0.2037, 0.25, 0.9646], ["Zn", "2e", 0.5469, 0.25, 0.7562], ["Ge", "2e", 0.6746, 0.25, 0.3027], ["N", "2e", 0.8208, 0.25, 0.8309]]}}, "values": {"formation_energy_eV_per_atom": -0.603, "energy_above_hull_meV_per_atom": 62, "cohesive_energy_eV_per_atom": 3.6, "band_gap_eV": 0.0, "states_at_fermi_level_per_eV_per_atom": 0.37, "unenhanced_sommerfeld_coefficient_mJ_per_K2_per_mol_of_atoms": 0.87, "density_g_per_cm3": 5.37, "volume_Å3_per_atom": 26.38, "magnetic_order": "ferromagnetic", "kind_of_order_is_decided_in_this_method": false, "net_moment_μB_per_formula_unit": 0.39, "dimensions_of_bonding": 3, "is_polar": false, "nearest_neighbours_Å": {"Zn–N": 1.91, "Zn–Ge": 2.51, "Ba–N": 2.69}, "neighbours": {"Ba1": "2 N at 2.78 Å (92° apart), 2 Zn at 3.32 Å and 3 Ge (2 at 3.49 and 1 at 3.66 Å) [1 more Ge at 3.87 Å]", "Ba2": "3 N (1 at 2.69 and 2 at 2.83 Å), 2 Zn at 3.35 Å and 2 Ge at 3.56 Å [1 more Ge at 3.87 Å]", "Zn": "1 N at 1.91 Å, 2 Ge at 2.51 Å and 4 Ba (2 at 3.32 and 2 at 3.35 Å)", "Ge": "2 Zn at 2.51 Å (105° apart) and 5 Ba (2 at 3.49, 2 at 3.56 and 1 at 3.66 Å) [2 more Ba at 3.87 Å]", "N": "1 Zn at 1.91 Å and 5 Ba (1 at 2.69, 2 at 2.78 and 2 at 2.83 Å) [NZnBa₅ octahedron, angles 88 to 96°]"}, "shortest_distances_of_other_pairs_Å": {"Ba–Ba": 3.84, "Zn–Zn": 3.99, "Ge–Ge": 3.99}, "lowest_mixture_of_other_formulas": [{"formula": "BaZnGe", "space_group": "P6_3/mmc", "share_of_atoms": 0.375, "formation_energy_eV_per_atom": -0.602, "structure_is_from": "the Materials Project"}, {"formula": "Ba2ZnN2", "space_group": "I4/mmm", "share_of_atoms": 0.375, "formation_energy_eV_per_atom": -0.662, "structure_is_from": "the Materials Project"}, {"formula": "Ba3Ge2N2", "space_group": "P2_1/m", "share_of_atoms": 0.175, "formation_energy_eV_per_atom": -0.808, "structure_is_from": "the Materials Project"}, {"formula": "Ba2Ge", "space_group": "Pnma", "share_of_atoms": 0.075, "formation_energy_eV_per_atom": -0.662, "structure_is_from": "the Materials Project"}], "energy_above_that_mixture_meV_per_atom": 62}, "notes_on_the_results": {"notes": ["Through its 2 N, Ba1 shares an edge with 1 Ba, and corners with 6 Ba (Ba–N–Ba 92 to 175°). Through its 3 N, Ba2 shares edges with 3 Ba, and corners with 6 Ba (Ba–N–Ba 90 to 175°). That count leaves out Zn and Ge.", "The magnetic order is undecided, since the lowest states are too close to rank with confidence. DFT often gives a metal weak moments that the real one lacks, so this one's may not be real."], "on_the_method": {"known_error": "On compounds with a large volume per atom in our tests, it missed measured formation enthalpies by 0.06 eV per atom and volumes by 1.7% on average. Its competing phases and elements may have used any of our builds. Put on one zero, their energies agreed within 0.13 meV per atom in nine of ten, but about one magnetic run in fifty ended in another state."}}, "run_times": {"relaxation_and_ground_state": ["The learned potential PET-MAD, first guess at the structure, which DFT may not use (10 atoms): 12 s on 4 vCPUs (AMD EPYC).", "r²SCAN+rVV10 single point, 2 runs (10 atoms): 14 s (36 k-points, spin-polarised) and 14 s (120 k-points, light settings) on 4 vCPUs (AMD EPYC).", "r²SCAN+rVV10 single point, 11 runs: from 6 s (10 atoms, 336 k-points) to 19 s (20 atoms, 60 k-points, spin-polarised, light settings) on 16 vCPUs (AMD EPYC), summing to 2.3 min.", "r²SCAN+rVV10 relaxation, 4 runs (10 atoms, 5 steps): from 16 s (144 k-points) to 42 s (336 k-points, spin-polarised) on 16 vCPUs (AMD EPYC), summing to 1.7 min.", "r²SCAN+rVV10 single point with band energies (10 atoms, 336 k-points, bands at 252 k-points, spin-polarised): 37 s on 16 vCPUs (AMD EPYC).", "Together these used 77 vCPU-minutes."]}}